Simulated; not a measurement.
{"capacitor": "A film of tetragonal (P4mm) KNbO₃ (001), 17 cation planes thick, ending in KO, at the polar bulk's lattice, between Ni-ended NiAl(001) electrodes", "model": "It's a periodic stack at 0 K, which starts as one domain with abrupt, coherent interfaces, though the search may move their outermost anions. One slab of the electrode joins the film's top to the next image's bottom, which shorts the capacitor. The cell's area is 15.8 Å², each plane has 1 of the film's cations, and the electrodes are strained onto it. All but three planes at each face of the film move sideways as one, so in its middle the octahedra can't tilt, nor the film polarise in its plane. Each electrode is centred on the fourfold axis of a simple perovskite's cell, and the stack is held to whatever symmetry it has.", "method": "Plane-wave PAW DFT in VASP 6.6.1 at 520 eV, with 6 irreducible k-points, Gaussian smearing of 0.15 eV and no spin. For each face the learned potential PET-MAD proposed structures, from the registries that keep a simple perovskite's fourfold axis, at one orientation of the electrode. The whole stack's atoms and its third cell vector were then relaxed in r²SCAN+rVV10, with PET-MAD proposing the steps. Every other method is a single point on that structure. A barrier is the distance from the Fermi level to the film's band edge, extrapolated to its outermost cations along the straight line of the electrostatic potential at its middle's atoms, whose slope is the field. In a polar (001) fluorite that line is fitted with a tail from each face, which falls to 31% a plane, so its field is the one that the middle would have without the faces' distortions. r²SCAN+rVV10's edges are those of a crystal that repeats the film's middle, on a Γ-centred mesh and without spin–orbit coupling. Each other method's edges are those, moved by its difference from r²SCAN+rVV10 in the bulk. r²SCAN+rVV10, PBEsol, LDA and RPBE, whose gaps are too small, are each self-consistent in the whole stack. The values with HSE06's edges keep r²SCAN+rVV10's potential and Fermi level in the stack. The polarisation is the Berry phase of the crystal that repeats the middle, and the displacement field adds the electrons' response to the film's field, by PBEsol's optical permittivity. A layer's offset is null where it lacks a fifth or more of the bulk's anions. A contact is a pair within 1.2 times the sum of its covalent radii, and isn't a bond where anions lie between two metals.", "known_errors": "These ideal interfaces miss our marks against measured ones, which are rough, oxidised and full of defects. Our 52 barriers with HSE06's edges are a mean of 0.6 eV (28%) off, counting three that we couldn't calculate as wholly wrong, and their changes between electrodes 0.47 eV (94%), with 71% of signs right. In GaN the Fermi level always came out too near the valence band, by up to 1.2 eV. In our own tests, HSE06 in the whole stack differed from its edges alone by a mean of 0.15 eV, and by up to 0.7 (25%). An electrode twice as thick moved two stacks' barriers by up to 0.07 eV (3%), and Quantum ESPRESSO matched VASP's PBEsol barriers to a mean of 0.01 eV (under 1%). The barriers' changes on switching also miss our mark. Eight are a mean of 0.7 eV (130%) from measured ones, which is worse than guessing no change. SrRuO₃'s screening length on BaTiO₃ is 2.1 and 3.4 times two measured ones. An electrode twice as thick moved two stacks' changes by 0.05 eV (14 and 10%). Faces of nearly the same energy can have very different barriers, and the search can miss a lower one. Between HfO₂, Hf₀.₅Zr₀.₅O₂ and ZrO₂ on one electrode, beyond the usual shift between those films, 30% of the barriers differed by over 0.25 eV (14% of their mean), and the worst by 2.5 eV, which can reverse the change on switching. So such a difference may come from the face that was found, and not from the film or electrode.", "numerical_checks": "The relaxation took 8 DFT points, and left a largest force of 0.013 eV/Å. A single point with spin kept some moments, but changed the energy by under 0.005 eV a cell, which is too little to tell whether the stack is magnetic. A finer k-mesh moves PBEsol's barriers by up to 0.047 eV (3.0% of its gap), and the voltage across the film from -0.733 to -0.669 V (by 9%).", "doubts": ["Some of these results are doubtful; see the notes after them."], "the_film's_bulk": {"lattice": "stress-free", "atoms_in_its_cell": 5, "that_cell's_r²SCAN+rVV10_edges_A": [3.97, 3.97, 4.063], "angles_deg": [90.0, 90.0, 90.0], "gaps_eV": {"r²SCAN+rVV10": 1.98, "PBEsol": 1.55, "LDA": 1.53, "RPBE": 1.64, "TASK": 2.44, "HSE06": 2.91}, "the_polar_phase's_r²SCAN+rVV10_polarisation_across_the_film_uC_per_cm2": 37.8, "its_PBEsol_optical_permittivity": 5.02}, "the_electrodes": {"crystal": "CsCl-type NiAl", "face": "Ni-ended NiAl(001)", "r²SCAN+rVV10_bulk_a_b_c_A": [2.857, 2.857, 2.857], "principal_strains_to_fit_the_film_percent": [-1.7, -1.7], "atomic_planes": 7, "atoms_in_its_first_plane": {"Ni": 2}}, "on_switching": {"about": "The downward state is the upward one inverted. Each electrode keeps one registry in both polarities, but its bonding can change. The effective screening length is ε₀ times the barrier's change over the displacement field's, and is negative where that bonding outweighs the imperfect screening.", "either_electrode": {"electron_barrier_with_the_polarisation_pointing_away_less_towards_it_eV": {"r²SCAN+rVV10": 0.89, "PBEsol": 0.73, "LDA": 0.74, "RPBE": 0.77, "the_methods_agree_in_sign": "yes", "PBEsol_on_a_finer_k-mesh": 0.67}, "r²SCAN+rVV10_effective_screening_length_A": 0.161}}, "polarised_upwards": {"outcome": "It stays polar, with 68% of the bulk's polarisation across its middle.", "between_the_outermost_cation_planes_A": 31.66, "barriers_at_the_bottom_and_top_eV": {"HSE06's edges on r²SCAN+rVV10's line-up": {"for_electrons": [1.2, 0.31], "for_holes": [1.71, 2.6]}, "r²SCAN+rVV10": {"for_electrons": [0.97, 0.09], "for_holes": [1.0, 1.89]}, "PBEsol": {"for_electrons": [0.7, -0.04], "for_holes": [0.85, 1.58]}, "LDA": {"for_electrons": [0.68, -0.06], "for_holes": [0.84, 1.57]}, "RPBE": {"for_electrons": [0.77, -0.01], "for_holes": [0.87, 1.64]}, "PBEsol_on_a_finer_k-mesh": {"for_electrons": [0.65, -0.02], "for_holes": [0.9, 1.56]}}, "upward_field_in_the_film_MV_per_cm": {"r²SCAN+rVV10": -2.8, "PBEsol": -2.3, "LDA": -2.3, "RPBE": -2.4}, "r²SCAN+rVV10_in_the_middle": {"upward_polarisation_of_its_structure_at_no_field_uC_per_cm2": 25.6, "upward_displacement_field_uC_per_cm2": 24.4, "strain_across_the_film_percent": -0.9}, "r²SCAN+rVV10_cation_planes_from_the_bottom": {"height_A": [0.0, 1.77, 3.77, 5.8, 7.77, 9.83, 11.79, 13.86, 15.82, 17.88, 19.84, 21.9, 23.86, 25.93, 27.86, 29.96, 31.66], "cations'_offset_above_their_layer's_anions_A": [0.34, 0.05, 0.09, 0.1, 0.06, 0.1, 0.06, 0.1, 0.06, 0.1, 0.06, 0.1, 0.06, 0.11, 0.04, 0.12, -0.2], "that_offset_in_the_bulk_A": [0.11, 0.16, 0.11, 0.16, 0.11, 0.16, 0.11, 0.16, 0.11, 0.16, 0.11, 0.16, 0.11, 0.16, 0.11, 0.16, 0.11], "states_at_the_Fermi_level_per_eV_and_cation": [0.012, 0.018, 0.00061, 0.0015, 1.9e-05, 0.00016, 1.5e-06, 2.5e-05, 4.7e-07, 4.5e-05, 2.4e-06, 0.00036, 1.9e-05, 0.0032, 0.00023, 0.031, 0.018], "cations'_mean_Bader_charge_e": [0.78, 2.84, 0.83, 2.86, 0.83, 2.86, 0.83, 2.86, 0.83, 2.87, 0.83, 2.86, 0.83, 2.86, 0.83, 2.83, 0.78]}, "r²SCAN+rVV10_interfaces": {"bottom": {"outermost_cations_to_the_electrode's_first_plane_A": 2.33, "that_plane's_buckling_A": 0.34, "outermost_non-metals'_heights_beyond_those_cations_A": {"O": [0.34]}, "contacts_from_the_film_to_the_electrode": [{"pair": "O–Ni", "per_nm2": 6.3, "shortest_and_mean_A": [1.82, 1.82]}, {"pair": "K–Ni", "per_nm2": 31.7, "shortest_and_mean_A": [2.5, 3.33]}], "Bader_charge_of_the_electrode's_nearer_half_e_per_nm2": 2.08, "outermost_non-metals'_mean_Bader_charges_e": {"O": -1.16}, "search": "Of 4 structures relaxed on PET-MAD, no other was distinct and low enough to try in DFT."}, "top": {"outermost_cations_to_the_electrode's_first_plane_A": 2.34, "that_plane's_buckling_A": 0.34, "outermost_non-metals'_heights_beyond_those_cations_A": {"O": [0.2]}, "contacts_from_the_film_to_the_electrode": [{"pair": "O–Ni", "per_nm2": 6.3, "shortest_and_mean_A": [1.97, 1.97]}, {"pair": "K–Ni", "per_nm2": 31.7, "shortest_and_mean_A": [2.51, 3.34]}], "Bader_charge_of_the_electrode's_nearer_half_e_per_nm2": 0.97, "outermost_non-metals'_mean_Bader_charges_e": {"O": -1.17}, "search": "Of 4 structures relaxed on PET-MAD, no other was distinct and low enough to try in DFT."}}, "r²SCAN+rVV10_structure": {"formula": "K9O25Nb8Ni8Al6", "cell_A": [[3.97, 0.0, 0.0], [0.0, 3.97, 0.0], [0.0, 0.0, 44.962]], "atoms_x_y_z_A": "Ni 0.00 0.00 -5.17; Ni 1.98 1.98 -5.14; Al 1.98 0.00 -3.69; Al 0.00 1.98 -3.69; Ni 0.00 0.00 -2.50; Ni 1.98 1.98 -2.16; O 1.98 1.98 -0.34; K 0.00 0.00 0.00; O 1.98 0.00 1.72; O 0.00 1.98 1.72; Nb 1.98 1.98 1.77; O 1.98 1.98 3.68; K 0.00 0.00 3.77; O 1.98 0.00 5.70; O 0.00 1.98 5.70; Nb 1.98 1.98 5.80; O 1.98 1.98 7.71; K 0.00 0.00 7.77; O 1.98 0.00 9.73; O 0.00 1.98 9.73; Nb 1.98 1.98 9.83; O 1.98 1.98 11.74; K 0.00 0.00 11.79; O 1.98 0.00 13.76; O 0.00 1.98 13.76; Nb 1.98 1.98 13.86; O 1.98 1.98 15.76; K 0.00 0.00 15.82; O 1.98 0.00 17.78; O 0.00 1.98 17.78; Nb 1.98 1.98 17.88; O 1.98 1.98 19.78; K 0.00 0.00 19.84; O 1.98 0.00 21.80; O 0.00 1.98 21.80; Nb 1.98 1.98 21.90; O 1.98 1.98 23.80; K 0.00 0.00 23.86; O 1.98 0.00 25.82; O 0.00 1.98 25.82; Nb 1.98 1.98 25.93; O 1.98 1.98 27.82; K 0.00 0.00 27.86; O 1.98 0.00 29.83; O 0.00 1.98 29.83; Nb 1.98 1.98 29.96; K 0.00 0.00 31.66; O 1.98 1.98 31.86; Ni 1.98 1.98 33.83; Ni 0.00 0.00 34.17; Al 1.98 0.00 35.38; Al 0.00 1.98 35.38; Ni 1.98 1.98 36.85; Ni 0.00 0.00 36.88; Al 1.98 0.00 38.33; Al 0.00 1.98 38.33"}}, "notes_on_the_results": {"doubts": ["In this stack, in r²SCAN+rVV10 a band edge at a face is within 0.3 eV of the Fermi level or past it, so carriers may spill into the film and screen it more than they would with the true gap."]}, "run_times": ["r²SCAN+rVV10 relaxation of the film's bulk crystal in VASP (5 atoms): 540 s on 32 vCPUs (AMD EPYC).", "r²SCAN+rVV10, PBEsol, LDA, RPBE, TASK band edges of the film's bulk crystal in VASP (5 atoms): 44 s on 32 vCPUs (AMD EPYC).", "HSE06 band edges of the film's bulk crystal in VASP (5 atoms): 736 s on 32 vCPUs (AMD EPYC).", "r²SCAN+rVV10 Berry phases and PBEsol optical permittivity of the film's bulk crystal in VASP (5 atoms): 486 s on 32 vCPUs (AMD EPYC).", "r²SCAN+rVV10 relaxation of an electrode's bulk crystal in VASP (2 atoms): 205 s on 16 vCPUs (AMD EPYC).", "search for an interface's structure with the learned potential PET-MAD, 2 runs (31 atoms): 34 to 35 s each on 8 vCPUs (AMD EPYC).", "first relaxation of a capacitor with the learned potential PET-MAD (56 atoms): 16 s on 8 vCPUs (AMD EPYC).", "r²SCAN+rVV10 relaxation of a capacitor in VASP, with steps from PET-MAD (56 atoms): 1,550 s on 32 vCPUs (Intel Xeon).", "r²SCAN+rVV10 single point of a capacitor in VASP, with Bader charges by critic2 (56 atoms): 411 s on 32 vCPUs (AMD EPYC).", "PBEsol, LDA, RPBE single points of a capacitor in VASP (56 atoms): 337 s on 32 vCPUs (AMD EPYC).", "PBEsol single point of a capacitor in VASP (56 atoms): 271 s on 32 vCPUs (AMD EPYC).", "r²SCAN+rVV10 single point of a capacitor with spin in VASP (56 atoms): 1,222 s on 32 vCPUs (AMD EPYC).", "single points of a capacitor in VASP, with no result: 455 s on 32 vCPUs (AMD EPYC).", "r²SCAN+rVV10 band edges and Berry phase of a crystal that repeats the film's middle in VASP (5 atoms): 87 s on 32 vCPUs (AMD EPYC)."]}